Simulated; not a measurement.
{"formula": "CaCuTi(PO4)3", "space_group": "R3c", "property": "refractive index and optical absorption", "method": {"name": "r²SCAN by independent particles, moved to HSE06's gap, without excitons, local fields, phonons or spin–orbit coupling", "program": "dft", "known_error": "We have no test on magnets, and in our tests on 54 other crystals with direct gaps over 1.2 eV, it missed the refractive index measured below the gap by 3% on average."}, "notes": ["The onsets share the error of HSE06's gap. In our tests on nine magnetic oxides of copper, HSE06's gap was always wider than the measured one, by 1.4 eV on average.", "Coordinates of k are in the reciprocal axes of the conventional cell.", "The remaining notes are on the crystal's structure and ground state.", "r²SCAN can choose the wrong magnetic order, or give one to a crystal that really has none."], "caution": "Some of these results are doubtful; see the notes after them.", "structure": {"cell": {"a": 8.509, "c": 21.642}, "sites": [["Ca", "6a", 0, 0, -0.0009], ["Cu", "6a", 0, 0, 0.1435], ["Ti", "6a", 0, 0, 0.3506], ["P", "18b", 0.0435, 0.3794, 0.4124], ["O", "18b", 0.0273, 0.209, 0.6866], ["O", "18b", 0.0306, 0.1913, 0.4121], ["O", "18b", 0.1537, 0.4734, 0.471], ["O", "18b", 0.1683, 0.4808, 0.7482]], "relaxed_in": "r²SCAN", "starting_structure": "a calculated one from the Materials Project"}, "values": {"refractive_index_at_long_wavelengths": 2.02, "electronic_permittivity": 4.08, "refractive_index_at_589_nm": 2.41, "refractive_index_at_589_nm_by_polarisation": {"across c": 2.39, "along c": 2.45}, "birefringence_at_long_wavelengths": 0.031, "birefringence_at_589_nm": 0.06, "abbe_number": null, "onset_of_direct_absorption_at_1_per_μm_eV": 2.36, "onset_above_band_gap_eV": 0.15, "onset_of_direct_absorption_at_10_per_μm_eV": 2.46, "direct_absorption_at_589_nm_per_μm": 0, "efficiency_of_an_ideal_solar_cell_0.5_μm_thick_by_direct_absorption_percent": 14.3}, "ground_state": {"method": "r²SCAN", "program": "dft", "energy_above_hull_meV_per_atom": 48, "magnetic_order": "antiferromagnetic"}, "notes_on_the_results": {"notes": ["Every transition is moved up by 1.22 eV, which makes the least direct gap 2.33 eV, as in HSE06. The band gap in HSE06 is 2.21 eV, and without phonons nothing is absorbed between the two.", "The transition across r²SCAN's least direct gap, at a point near k = (0, 0.07, 0.91), is forbidden or nearly so: its Kane energy 2|p|²/m is under 0.01 eV. No transition at that point up to 3.0 eV higher has a mean Kane energy of 1 eV.", "Up to 9 eV, the mean ε₂, smoothed by 0.1 eV, has peaks of 7.7 at 2.6 eV, 1.3 at 3.9 eV and 3.2 at 5.2 eV.", "The mean index rises by 1.1225 from 656 to 486 nm, for an Abbe number of 1.3, which doesn't count, since the crystal absorbs at or near those wavelengths.", "Sunlight (AM1.5G) offers 10.5 mA/cm² above the band gap of 2.21 eV, of which a film 500 nm thick on a mirror, with no reflection at its front, absorbs 8.2 by direct transitions. With only the radiative loss of a perfect absorber with that gap, a film's efficiency would be 14.3%. That is as uncertain as the absorption near the edge.", "The shift exceeds the gap that it corrects, so the strength of the absorption near the edge is uncertain. Where that absorption is strong, the index is uncertain too, even at long wavelengths. In a magnet one shift for all transitions is crude, and those within an ion's own shell, which colour many such crystals, are missing.", "The remaining notes are on the crystal's structure and ground state.", "Without a U, the gap in r²SCAN of a compound with moments on an open d shell can be several times too narrow."]}, "run_times": {"this_property": ["HSE06 single point with band energies (36 atoms, 16 k-points, bands at 3 k-points, spin-polarised): 1.9 min on 16 vCPUs (AMD EPYC).", "r²SCAN single point with independent-particle optics (36 atoms, 108 k-points, 249 bands, k·p interpolation between the k-points, spin-polarised): 2.2 min on 16 vCPUs (AMD EPYC).", "r²SCAN single point with independent-particle optics (36 atoms, 108 k-points, 1 k-point for the optics, 65 empty bands, spin-polarised): 1.8 min on 16 vCPUs (AMD EPYC).", "Together these used 95 vCPU-minutes."]}}